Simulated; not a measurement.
{"formula": "KOsONBr5", "space_group": "P-1", "property": "relaxed structure and formation energy", "method": {"name": "r²SCAN+rVV10", "program": "dft", "known_error": "On layered crystals in our tests, it missed measured formation enthalpies by 0.08 eV per atom and volumes by 1.9% on average. Its competing phases and elements may have used any of our builds. Put on one zero, their energies agreed within 0.13 meV per atom in nine of ten, but about one magnetic run in fifty ended in another state."}, "notes": ["The values with spin–orbit coupling rest on a further run, with no atom moved and the spins started along c. All the others leave it out.", "The hull is built from a list of measured and predicted phases of these elements, in the same method. Most of those were relaxed by a learned potential and then loosely by DFT, which in a few left the potential's cell as it was.", "In our tests the cohesive energies of 22 transition metals missed by 0.4 eV per atom on average, and a compound carries its elements' errors in proportion.", "A label such as Br1 counts that element's sites, in the structure's order.", "Our list of phases has no other structure of this formula, so none was compared.", "Its gap is called direct or indirect in the zone of the magnetic cell, which is twice as large as the crystal's primitive cell and folds its bands.", "Without a U, the gap in r²SCAN+rVV10 of a compound with moments on an open d shell can be several times too narrow.", "The magnetic orders were compared without spin–orbit coupling, which is strong on Os, and can change which is lowest.", "r²SCAN+rVV10 can choose the wrong magnetic order, or give one to a crystal that really has none."], "values": {"formation_energy_eV_per_atom": -0.696, "energy_above_hull_meV_per_atom": 34, "cohesive_energy_eV_per_atom": 3.43, "band_gap_eV": 0.72, "gap_is_direct": false, "least_direct_gap_eV": 0.81, "density_g_per_cm3": 4.22, "volume_Å3_per_atom": 28.82, "magnetic_order": "antiferromagnetic", "kind_of_order_is_decided_in_this_method": true, "net_moment_μB_per_formula_unit": 0.0, "formation_energy_with_spin_orbit_eV_per_atom": -0.693, "band_gap_with_spin_orbit_eV": 0.64, "dimensions_of_bonding": 2, "is_polar": false, "nearest_neighbours_Å": {"O–N": 1.14, "Os–N": 1.74, "Os–Br": 2.48, "K–Br": 3.3}, "neighbours": {"K": "11 Br at 3.30 to 3.88 Å [1 more Br at 4.54 Å]", "Os": "1 N at 1.74 Å and 5 Br at 2.48 to 2.53 Å [OsNBr₅ octahedron, angles 87 to 93°]", "O": "1 N at 1.14 Å", "N": "1 O at 1.14 Å and 1 Os at 1.74 Å (O–N–Os 178°)", "Br1, Br2 and Br5": "1 Os at 2.50 to 2.51 Å and 2 K at 3.30 to 3.63 Å", "Br3": "1 Os at 2.53 Å and 4 K at 3.39 to 3.88 Å", "Br4": "1 Os at 2.48 Å and 1 K at 3.68 Å"}, "lowest_mixture_of_other_formulas": [{"formula": "KBr3", "space_group": "Pnma", "share_of_atoms": 0.444, "formation_energy_eV_per_atom": -1.036, "structure_is_by_analogy": true}, {"formula": "OsOBr2", "space_group": "Immm", "share_of_atoms": 0.444, "formation_energy_eV_per_atom": -0.595, "structure_is_by_analogy": true}, {"formula": "N2", "space_group": "P4_2/mnm", "share_of_atoms": 0.111, "formation_energy_eV_per_atom": -0.047, "structure_is_from": "the Materials Project"}], "energy_above_that_mixture_meV_per_atom": 34}, "structure": {"cell": {"a": 6.925, "b": 7.247, "c": 10.77, "alpha": 87.92, "beta": 76, "gamma": 81.52}, "sites": [["K", "2i", 0.2355, 0.2372, 0.0185], ["Os", "2i", 0.1402, 0.7304, 0.2629], ["O", "2i", 0.0133, 0.2117, 0.4651], ["N", "2i", 0.0487, 0.7617, 0.4277], ["Br", "2i", 0.0915, 0.9868, 0.7806], ["Br", "2i", 0.1247, 0.4627, 0.7529], ["Br", "2i", 0.2696, 0.6983, 0.0234], ["Br", "2i", 0.371, 0.4426, 0.2871], ["Br", "2i", 0.4097, 0.9282, 0.2546]], "relaxed_in": "r²SCAN+rVV10", "before_relaxation": {"source": "a calculated one from the Open Quantum Materials Database", "space_group": "P2_1/m", "cell": {"a": 6.35, "b": 7.215, "c": 11.795, "beta": 100}, "sites": [["K", "2e", 0.2275, 0.25, 0.4122], ["Os", "2e", 0.6599, 0.25, 0.7773], ["O", "2e", 0.4923, 0.25, 0.9935], ["N", "2e", 0.5585, 0.25, 0.9069], ["Br", "2e", 0.8044, 0.25, 0.5872], ["Br", "4f", 0.076, 0.5011, 0.156], ["Br", "4f", 0.3963, 0.0086, 0.6852]]}}, "notes_on_the_results": {"notes": ["DFT reaches this structure both by itself and after a learned potential has taken the relaxation's first steps. No distortion of lower symmetry was looked for, except any that an order of spins or orbitals brings, so the crystal may be unstable against one.", "The crystal's relaxation began in space group P2_1/m with 18 atoms in the primitive cell, and didn't keep that symmetry.", "The strongest bonds, judged by their lengths, form layers, and the shortest contact between those is O–O at 3.15 Å.", "The formation energy is relative to bcc K, hcp Os, O₂ molecules, N₂ molecules and solid Br₂."]}, "run_times": {"relaxation_and_ground_state": ["The learned potential PET-MAD, first guess at the structure, which DFT may not use (18 atoms): 22 s on 4 vCPUs (Intel Xeon).", "r²SCAN+rVV10 single point, 35 runs (spin-polarised): from 5 s (18 atoms, 36 k-points, light settings) to 47 s (18 atoms, 96 k-points) on 16 vCPUs, summing to 9.7 min.", "r²SCAN+rVV10 single point (18 atoms, 24 k-points, light settings): 26 s on 4 vCPUs (Intel Xeon).", "r²SCAN+rVV10 relaxation, 14 runs (spin-polarised): from 13 s (18 atoms, 24 k-points, 2 steps) to 4.5 min (36 atoms, 48 k-points, 7 steps) on 16 vCPUs (Intel Xeon), summing to 22 min.", "r²SCAN+rVV10 single point with band energies, 3 runs (36 atoms, spin-polarised): from 44 s (18 k-points, bands at 11 k-points) to 2.4 min (48 k-points, bands at 68 k-points) on 16 vCPUs, summing to 4.5 min.", "r²SCAN+rVV10+SOC single point with band energies (36 atoms, 18 k-points, bands at 11 k-points): 1.7 min on 16 vCPUs (Intel Xeon).", "Together these used 10 vCPU-hours."]}}